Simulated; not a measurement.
{"formula": "CaIrF6", "space_group": "C2/m", "property": "Bader charges", "method": {"name": "r²SCAN, with Bader's analysis of the density", "program": "our DFT code", "known_error": "In our tests on over 100 crystals, our DFT code's and VASP's mean charges of an element differed by 0.01 e in the median, and by about 0.3 e at most, in perchlorates, where our DFT code's match a calculation with all the electrons."}, "notes": ["A Bader charge is not an oxidation state: in a salt it's usually smaller, and in an alloy it also counts how the atoms share the space.", "Our own script averages the atoms' charges, and gives any maximum of the density on a bond between two like atoms of a non-metal or metalloid to those atoms.", "The values leave out spin–orbit coupling.", "The remaining notes are on the crystal's structure and ground state.", "The magnetic orders were compared without spin–orbit coupling, which is strong on Ir, and can change which is lowest.", "r²SCAN can choose the wrong magnetic order, or give one to a crystal that really has none."], "caution": "The crystal's structure or ground state is in some doubt; see the notes after the results.", "values": {"mean_charges_e": {"Ca": 1.72, "Ir": 2.23, "F": -0.66}, "mean_basin_volumes_Å3": {"Ca": 12.1, "Ir": 12.3, "F": 16.3}}, "structure": {"cell": {"a": 9.845, "b": 5.891, "c": 5.648, "beta": 125.88}, "sites": [["Ca", "2a", 0, 0, 0], ["Ir", "2d", 0, 0.5, 0.5], ["F", "4i", 0.2676, 0, 0.384], ["F", "8j", 0.0586, 0.2692, 0.7855]], "relaxed_in": "r²SCAN", "starting_structure": "a calculated one from the Alexandria database"}, "ground_state": {"method": "r²SCAN", "program": "our DFT code", "energy_above_hull_meV_per_atom": 6, "magnetic_order": "antiferromagnetic"}, "notes_on_the_results": {"notes": ["The basins leave out 8% of the cell, where the density is under 0.001 electrons per bohr³.", "The remaining notes are on the crystal's structure and ground state.", "The crystal's relaxation moved far from the starting structure.", "The crystal lies 6 meV per atom above another structure of this formula, one built by analogy with a form of CaRhF₆, in space group R-3.", "Without a U, the gap in r²SCAN of a compound with moments on an open d shell can be several times too narrow."]}, "run_times": {"this_property": ["Our DFT code, r²SCAN single point with Bader charges (16 atoms, 192 k-points, spin-polarised): 74 s on 16 vCPUs (Intel Xeon)."]}}